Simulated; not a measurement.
{"formula": "Fe(CF3SO3)2·6H2O", "space_group": "P-1", "property": "effective masses", "method": {"name": "r²SCAN+U+rVV10 without spin–orbit coupling or phonons, as the bare bands' conductivity masses, averaged over each edge's carriers at 300 K", "program": "The DFT code and BoltzTraP2 26.3.1"}, "notes": ["A carrier's mass is the harmonic mean over directions.", "The distance to the next band is the least at one k-point, among the states within 0.1 eV of the edge.", "A density-of-states mass is that of one band with both spins which would hold as many carriers.", "The moments are held in their order, which a real crystal may have lost at 300 K. Another order, even of nearly the same energy, can halve or double a heavy mass.", "Values are capped at 50 mₑ. A heavier mass is only rough, and the interpolation's noise can make it far too light.", "These masses can depend strongly on the U, and with the same U two codes differed by a quarter in one of our tests. Real carriers in such a crystal may hop as small polarons, which are left out.", "Coordinates of k are in the reciprocal axes of the conventional cell.", "The remaining notes are on the crystal's structure and ground state.", "In our tests on oxides, the gap in r²SCAN with a U missed measured ones by 0.5 eV on average, and was about as often too wide as too narrow.", "r²SCAN+U+rVV10 can choose the wrong magnetic order, or give one to a crystal that really has none.", "With a U, an order of the d orbitals can distort a crystal far more than it really does."], "caution": "Some of these results are doubtful; see the notes after them.", "values": {"electron_mass_mₑ": "over 50", "electron_masses_by_direction_mₑ": {"at 3° from b": "over 50", "along a": "over 50", "normal to the ab plane": "over 50"}, "electron_density_of_states_mass_mₑ": 17, "effective_density_of_conduction_states_at_300_K_per_cm3": 1.7e+21, "conduction_bottom_at": "Γ", "distance_to_the_next_conduction_band_of_its_spin_eV": 0.1, "distance_to_the_conduction_bottom_of_the_other_spin_eV": 0.23, "hole_mass_mₑ": "over 50", "hole_masses_by_direction_mₑ": {"at 11° from a": "over 50", "at 10° from the normal to the ac plane": "over 50", "at 15° from the normal to the ab plane": "over 50"}, "hole_density_of_states_mass_mₑ": 21, "effective_density_of_valence_states_at_300_K_per_cm3": 2.5e+21, "valence_top_at": "zone-boundary point k = (0, 0, 0.5)", "distance_to_the_next_valence_band_of_its_spin_eV": 2.81, "distance_to_the_valence_top_of_the_other_spin_eV": 1.42}, "structure": {"cell": {"a": 6.47, "b": 6.602, "c": 9.273, "alpha": 74.31, "beta": 69.9, "gamma": 88.3}, "sites": [["Fe", "1a", 0, 0, 0], ["H", "2i", 0.0935, 0.4171, 0.8253], ["H", "2i", 0.1215, 0.814, 0.7714], ["H", "2i", 0.1343, 0.1776, 0.1803], ["H", "2i", 0.1368, 0.6543, 0.1739], ["H", "2i", 0.437, 0.9137, 0.8962], ["H", "2i", 0.4423, 0.1603, 0.8452], ["C", "2i", 0.2729, 0.237, 0.4565], ["S", "2i", 0.4468, 0.3991, 0.2564], ["O", "2i", 0.0006, 0.9035, 0.8007], ["O", "2i", 0.0361, 0.6801, 0.1144], ["O", "2i", 0.3287, 0.6187, 0.7438], ["O", "2i", 0.3458, 0.0328, 0.9058], ["O", "2i", 0.3685, 0.6096, 0.2485], ["O", "2i", 0.3972, 0.2992, 0.1484], ["F", "2i", 0.0613, 0.2695, 0.4779], ["F", "2i", 0.3039, 0.0341, 0.4658], ["F", "2i", 0.3254, 0.2878, 0.5694]], "relaxed_in": "r²SCAN+U+rVV10 (U = 2.5 eV on Fe)", "starting_structure": "a measured one from the Crystallography Open Database"}, "ground_state": {"method": "r²SCAN+U+rVV10", "program": "dft", "energy_above_hull_meV_per_atom": 122, "magnetic_order": "ferromagnetic", "kind_of_order_is_decided_in_this_method": false}, "notes_on_the_results": {"notes": ["Electrons, whose edge lies at Γ: 160 mₑ at 3° from b, 460 along a and 19000 normal to the ab plane, with a harmonic mean of 350. Their density-of-states mass, that of one band with both spins which would hold as many carriers as all their valleys do, is 16.8 mₑ. At the edge's own wavevector, the next band of its spin lies 0.13 eV higher. Among the states within 0.1 eV of the edge, that vertical distance falls to about 0.10 eV. The other spin's edge lies about 0.23 eV higher.", "The valence band comes within 0.02 eV of its top at Γ too.", "Holes, whose edge lies at the zone-boundary point k = (0, 0, 0.5): 3000 mₑ at 11° from a, 8700 at 10° from the normal to the ac plane and 31000 at 15° from the normal to the ab plane, with a harmonic mean of 6200. Their band comes within 0.02 eV of that edge at Γ, where the gap counts as direct. Their density-of-states mass, that of one band with both spins which would hold as many carriers as all their valleys do, is 21.3 mₑ. At the edge's own wavevector, the next band of its spin lies 2.82 eV lower. Among the states within 0.1 eV of the edge, that vertical distance falls to about 2.81 eV. The other spin's edge lies about 1.42 eV lower.", "The remaining notes are on the crystal's structure and ground state.", "Its volume ends 13% smaller than in the measured structure from which it began. The calculation leaves out thermal and zero-point expansion.", "The crystal's relaxation began in space group C2/m with 35 atoms in the primitive cell, and didn't keep that symmetry.", "The magnetic order is undecided, since the lowest states are too close to rank with confidence."], "on_the_method": {"known_error": "We have no test on magnets or on crystals of molecules or on bands as narrow as its electrons' and holes', whose masses depend strongly on the functional and the U, and whose real carriers often hop as small polarons."}}, "run_times": {"this_property": ["r²SCAN+U+rVV10 single point with band energies, 4 runs (35 atoms, 120 k-points, spin-polarised): from 43 s (bands at 320 k-points) to 71 s (bands at 98 k-points) on 16 vCPUs, summing to 3.8 min.", "BoltzTraP2, band interpolation and Boltzmann transport (35 atoms, 5 bands, 169 irreducible k-points): 3 s on 4 vCPUs (AMD EPYC).", "Together these used 61 vCPU-minutes."]}}